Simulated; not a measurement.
{"material": "amorphous Tm₀.₆Ta₀.₄O₁.₉ on GaN", "family": "amorphous insulators on GaN and silicon carbide", "design": {"channel": "GaN", "host": "Tm", "guest": "Ta", "share": 0.4, "nitrogen": 0}, "what": "one periodic stack of amorphous Tm₀.₆Ta₀.₄O₁.₉ and GaN(0001), with two interfaces", "formula": "Ga120Ta14Tm22H18N120O77", "method": "Quenched from the melt with the learned potential PET-MAD, and partly relaxed in r²SCAN (our DFT code) with the channel's inner planes held. The barriers use this stack's line-up, HSE06 edges for the channel, and dielectric-dependent PBE0 edges for the vibrating glass. The channel is two mirrored halves, whose backs are capped with hydrogen and face each other across a gap.", "check_against_measurements": {"summary": "Barriers for holes were compared with 18 photoemission values from three groups, mostly of simple oxides on GaN. A change of insulator within one group's values was 0.63 eV off, against 1.03 eV for predicting no change, but among the metal oxides alone it was hardly better than predicting no change. Barriers for electrons failed the same check (1.6 eV off, no better than no change), and oxynitrides, the interface's own dipole and the other properties are unchecked.", "properties": {"barrier for holes": {"bar": "missed, with an error in a change of 0.63 eV, where 0.5 was allowed and predicting no change gives 1.03", "least_change_taken_as_resolved": "0.65 eV"}}, "failed": {"barrier for electrons": "an error in a change of 1.63 eV, against a bar of 0.50 and 1.60 for predicting no change"}}, "known_limit": "Against 12 measured cases on GaN and SiC, ten of this method's conduction edges were within about 0.8 eV, as often high as low. MgO's was about 3 eV too low, and that of an oxide of Al and Ti 1.5 eV too high. So a change in the barrier for electrons between insulators was no better than predicting none. Where our DFT code holds a lanthanide's 4f shell in the core, it uses pslibrary's PAW files with an added f projector. That projector was set by agreement with VASP, so a repeat in VASP isn't wholly independent.", "caveats": ["The learned potential treated Tm as Lu. DFT has Tm with its 4f shell in the core, so the edges leave out any 4f levels.", "By our own rule, a cell is partly crystallised if its cations' strongest Bragg peak is over half a perfect crystal's. Glassy ones have 0.15 to 0.4 of it, and some lie between.", "The hybrid's gaps of these glasses can miss those of real films by about 2 eV either way. Silica's is 9.9 eV against a measured 8.9 (Afanas'ev and Stesmans, 2000), and MgO's barriers on GaN are 2.3 eV for holes and 0.1 for electrons, against a measured 1.2 and 2.8 (Supardan and colleagues, 2019)."], "quench_ps": 13.8, "partly_crystallised": false, "strongest_bragg_peak_of_the_cations": 0.3, "barriers_ev": {"electrons": 1.701, "holes": 1.004}, "r2scan_gap_at_one_k_point_ev": 2.298, "largest_force_left_ev_angstrom": 0.094, "structure_from_learned_potential": {"lattice_angstrom": [[9.567, 5.524, 0.0], [-9.567, 5.524, 0.0], [0.0, 0.0, 45.013]], "sites_fractional": [["Ga", 0.9999, 0.499, 0.621], ["Ga", 0.1687, 0.8344, 0.625], ["Ga", 0.9998, 0.9993, 0.624], ["Ga", 0.161, 0.3302, 0.6219], ["Ga", 0.3325, 0.6696, 0.623], ["Ga", 0.3342, 0.1665, 0.625], ["Ga", 0.4995, 0.4965, 0.6195], ["Ga", 0.6672, 0.8268, 0.6234], ["Ga", 0.5023, 0.0029, 0.625], ["Ga", 0.6668, 0.3368, 0.6247], ["Ga", 0.8383, 0.6652, 0.623], ["Ga", 0.8324, 0.1699, 0.6211], ["N", 0.166, 0.6684, 0.609], ["N", 0.3339, 0.9992, 0.61], ["N", 0.167, 0.1663, 0.6098], ["N", 0.3294, 0.4994, 0.6091], ["N", 0.5032, 0.8351, 0.6101], ["N", 0.4975, 0.3286, 0.6082], ["N", 0.6703, 0.6643, 0.6081], ["N", 0.8323, 0.9999, 0.6098], ["N", 0.6655, 0.1685, 0.6093], ["N", 0.8335, 0.4982, 0.6083], ["N", 0.0024, 0.8346, 0.6096], ["N", 0.9991, 0.3331, 0.6074], ["Ga", 0.1668, 0.6677, 0.5656], ["Ga", 0.3334, 0.9998, 0.5664], ["Ga", 0.1673, 0.1663, 0.566], ["Ga", 0.3324, 0.5002, 0.5654], ["Ga", 0.5008, 0.8343, 0.5662], ["Ga", 0.4996, 0.3315, 0.5654], ["Ga", 0.6679, 0.6669, 0.5651], ["Ga", 0.8334, 0.9997, 0.5659], ["Ga", 0.6657, 0.1669, 0.5659], ["Ga", 0.8325, 0.4993, 0.5654], ["Ga", 0.0007, 0.8335, 0.5661], ["Ga", 1.0, 0.3334, 0.5646], ["N", 0.0, 0.5, 0.5514], ["N", 0.1667, 0.8333, 0.5514], ["N", 0.0, 0.0, 0.5514], ["N", 0.1667, 0.3333, 0.5514], ["N", 0.3333, 0.6667, 0.5514], ["N", 0.3333, 0.1667, 0.5514], ["N", 0.5, 0.5, 0.5514], ["N", 0.6667, 0.8333, 0.5514], ["N", 0.5, 0.0, 0.5514], ["N", 0.6667, 0.3333, 0.5514], ["N", 0.8333, 0.6667, 0.5514], ["N", 0.8333, 0.1667, 0.5514], ["Ga", 0.0, 0.5, 0.5079], ["Ga", 0.1667, 0.8333, 0.5079], ["Ga", 0.0, 0.0, 0.5079], ["Ga", 0.1667, 0.3333, 0.5079], ["Ga", 0.3333, 0.6667, 0.5079], ["Ga", 0.3333, 0.1667, 0.5079], ["Ga", 0.5, 0.5, 0.5079], ["Ga", 0.6667, 0.8333, 0.5079], ["Ga", 0.5, 0.0, 0.5079], ["Ga", 0.6667, 0.3333, 0.5079], ["Ga", 0.8333, 0.6667, 0.5079], ["Ga", 0.8333, 0.1667, 0.5079], ["N", 0.1667, 0.6667, 0.4937], ["N", 0.3333, 1.0, 0.4937], ["N", 0.1667, 0.1667, 0.4937], ["N", 0.3333, 0.5, 0.4937], ["N", 0.5, 0.8333, 0.4937], ["N", 0.5, 0.3333, 0.4937], ["N", 0.6667, 0.6667, 0.4937], ["N", 0.8333, 1.0, 0.4937], ["N", 0.6667, 0.1667, 0.4937], ["N", 0.8333, 0.5, 0.4937], ["N", 0.0, 0.8333, 0.4937], ["N", 1.0, 0.3333, 0.4937], ["Ga", 0.1667, 0.6667, 0.4502], ["Ga", 0.3333, 1.0, 0.4502], ["Ga", 0.1667, 0.1667, 0.4502], ["Ga", 0.3333, 0.5, 0.4502], ["Ga", 0.5, 0.8333, 0.4502], ["Ga", 0.5, 0.3333, 0.4502], ["Ga", 0.6667, 0.6667, 0.4502], ["Ga", 0.8333, 1.0, 0.4502], ["Ga", 0.6667, 0.1667, 0.4502], ["Ga", 0.8333, 0.5, 0.4502], ["Ga", 0.0, 0.8333, 0.4502], ["Ga", 1.0, 0.3333, 0.4502], ["N", 0.0, 0.5, 0.436], ["N", 0.1667, 0.8333, 0.436], ["N", 0.0, 0.0, 0.436], ["N", 0.1667, 0.3333, 0.436], ["N", 0.3333, 0.6667, 0.436], ["N", 0.3333, 0.1667, 0.436], ["N", 0.5, 0.5, 0.436], ["N", 0.6667, 0.8333, 0.436], ["N", 0.5, 0.0, 0.436], ["N", 0.6667, 0.3333, 0.436], ["N", 0.8333, 0.6667, 0.436], ["N", 0.8333, 0.1667, 0.436], ["Ga", 0.0, 0.5, 0.3925], ["Ga", 0.1667, 0.8333, 0.3925], ["Ga", 0.0, 0.0, 0.3925], ["Ga", 0.1667, 0.3333, 0.3925], ["Ga", 0.3333, 0.6667, 0.3925], ["Ga", 0.3333, 0.1667, 0.3925], ["Ga", 0.5, 0.5, 0.3925], ["Ga", 0.6667, 0.8333, 0.3925], ["Ga", 0.5, 0.0, 0.3925], ["Ga", 0.6667, 0.3333, 0.3925], ["Ga", 0.8333, 0.6667, 0.3925], ["Ga", 0.8333, 0.1667, 0.3925], ["N", 0.1667, 0.6667, 0.3783], ["N", 0.3333, 1.0, 0.3783], ["N", 0.1667, 0.1667, 0.3783], ["N", 0.3333, 0.5, 0.3783], ["N", 0.5, 0.8333, 0.3783], ["N", 0.5, 0.3333, 0.3783], ["N", 0.6667, 0.6667, 0.3783], ["N", 0.8333, 1.0, 0.3783], ["N", 0.6667, 0.1667, 0.3783], ["N", 0.8333, 0.5, 0.3783], ["N", 0.0, 0.8333, 0.3783], ["N", 1.0, 0.3333, 0.3783], ["H", 0.3333, 1.0, 0.3556], ["H", 0.1667, 0.1667, 0.3556], ["H", 0.3333, 0.5, 0.3556], ["H", 0.5, 0.8333, 0.3556], ["H", 0.6667, 0.6667, 0.3556], ["H", 0.6667, 0.1667, 0.3556], ["H", 0.8333, 0.5, 0.3556], ["H", 0.0, 0.8333, 0.3556], ["H", 1.0, 0.3333, 0.3556], ["Ga", 0.0022, 0.496, 0.9963], ["Ga", 0.1657, 0.8281, 0.0009], ["Ga", 0.9986, 0.0022, 0.0072], ["Ga", 0.1714, 0.335, 0.0002], ["Ga", 0.3339, 0.6642, 0.9969], ["Ga", 0.3315, 0.1655, 0.0012], ["Ga", 0.4961, 0.4968, 0.0009], ["Ga", 0.6645, 0.8351, 0.9972], ["Ga", 0.4965, 0.9999, 0.9989], ["Ga", 0.6584, 0.3291, 0.0003], ["Ga", 0.8275, 0.6617, 0.0067], ["Ga", 0.8306, 0.1698, 0.9993], ["N", 0.165, 0.6618, 0.013], ["N", 0.329, 0.9963, 0.0148], ["N", 0.1657, 0.1644, 0.0158], ["N", 0.3341, 0.5031, 0.0151], ["N", 0.4986, 0.8335, 0.0128], ["N", 0.4951, 0.3312, 0.0158], ["N", 0.6657, 0.6699, 0.0143], ["N", 0.8304, 0.0001, 0.0136], ["N", 0.6625, 0.1641, 0.0144], ["N", 0.8344, 0.4976, 0.0131], ["N", 0.9973, 0.8315, 0.0135], ["N", 0.9999, 0.3327, 0.0139], ["Ga", 0.1669, 0.6646, 0.0568], ["Ga", 0.3339, 1.0, 0.0578], ["Ga", 0.1686, 0.1687, 0.059], ["Ga", 0.3334, 0.5011, 0.0577], ["Ga", 0.4989, 0.833, 0.0565], ["Ga", 0.4996, 0.3333, 0.0583], ["Ga", 0.6646, 0.6673, 0.0582], ["Ga", 0.8306, 0.0001, 0.058], ["Ga", 0.6656, 0.1656, 0.0575], ["Ga", 0.8341, 0.4974, 0.0578], ["Ga", 0.0012, 0.8332, 0.0591], ["Ga", 0.0003, 0.3336, 0.057], ["N", 0.0, 0.5, 0.0719], ["N", 0.1667, 0.8333, 0.0719], ["N", 0.0, 0.0, 0.0719], ["N", 0.1667, 0.3333, 0.0719], ["N", 0.3333, 0.6667, 0.0719], ["N", 0.3333, 0.1667, 0.0719], ["N", 0.5, 0.5, 0.0719], ["N", 0.6667, 0.8333, 0.0719], ["N", 0.5, 0.0, 0.0719], ["N", 0.6667, 0.3333, 0.0719], ["N", 0.8333, 0.6667, 0.0719], ["N", 0.8333, 0.1667, 0.0719], ["Ga", 0.0, 0.5, 0.1154], ["Ga", 0.1667, 0.8333, 0.1154], ["Ga", 0.0, 0.0, 0.1154], ["Ga", 0.1667, 0.3333, 0.1154], ["Ga", 0.3333, 0.6667, 0.1154], ["Ga", 0.3333, 0.1667, 0.1154], ["Ga", 0.5, 0.5, 0.1154], ["Ga", 0.6667, 0.8333, 0.1154], ["Ga", 0.5, 0.0, 0.1154], ["Ga", 0.6667, 0.3333, 0.1154], ["Ga", 0.8333, 0.6667, 0.1154], ["Ga", 0.8333, 0.1667, 0.1154], ["N", 0.1667, 0.6667, 0.1296], ["N", 0.3333, 1.0, 0.1296], ["N", 0.1667, 0.1667, 0.1296], ["N", 0.3333, 0.5, 0.1296], ["N", 0.5, 0.8333, 0.1296], ["N", 0.5, 0.3333, 0.1296], ["N", 0.6667, 0.6667, 0.1296], ["N", 0.8333, 1.0, 0.1296], ["N", 0.6667, 0.1667, 0.1296], ["N", 0.8333, 0.5, 0.1296], ["N", 0.0, 0.8333, 0.1296], ["N", 1.0, 0.3333, 0.1296], ["Ga", 0.1667, 0.6667, 0.1731], ["Ga", 0.3333, 1.0, 0.1731], ["Ga", 0.1667, 0.1667, 0.1731], ["Ga", 0.3333, 0.5, 0.1731], ["Ga", 0.5, 0.8333, 0.1731], ["Ga", 0.5, 0.3333, 0.1731], ["Ga", 0.6667, 0.6667, 0.1731], ["Ga", 0.8333, 1.0, 0.1731], ["Ga", 0.6667, 0.1667, 0.1731], ["Ga", 0.8333, 0.5, 0.1731], ["Ga", 0.0, 0.8333, 0.1731], ["Ga", 1.0, 0.3333, 0.1731], ["N", 0.0, 0.5, 0.1873], ["N", 0.1667, 0.8333, 0.1873], ["N", 0.0, 0.0, 0.1873], ["N", 0.1667, 0.3333, 0.1873], ["N", 0.3333, 0.6667, 0.1873], ["N", 0.3333, 0.1667, 0.1873], ["N", 0.5, 0.5, 0.1873], ["N", 0.6667, 0.8333, 0.1873], ["N", 0.5, 0.0, 0.1873], ["N", 0.6667, 0.3333, 0.1873], ["N", 0.8333, 0.6667, 0.1873], ["N", 0.8333, 0.1667, 0.1873], ["Ga", 0.0, 0.5, 0.2308], ["Ga", 0.1667, 0.8333, 0.2308], ["Ga", 0.0, 0.0, 0.2308], ["Ga", 0.1667, 0.3333, 0.2308], ["Ga", 0.3333, 0.6667, 0.2308], ["Ga", 0.3333, 0.1667, 0.2308], ["Ga", 0.5, 0.5, 0.2308], ["Ga", 0.6667, 0.8333, 0.2308], ["Ga", 0.5, 0.0, 0.2308], ["Ga", 0.6667, 0.3333, 0.2308], ["Ga", 0.8333, 0.6667, 0.2308], ["Ga", 0.8333, 0.1667, 0.2308], ["N", 0.1667, 0.6667, 0.245], ["N", 0.3333, 1.0, 0.245], ["N", 0.1667, 0.1667, 0.245], ["N", 0.3333, 0.5, 0.245], ["N", 0.5, 0.8333, 0.245], ["N", 0.5, 0.3333, 0.245], ["N", 0.6667, 0.6667, 0.245], ["N", 0.8333, 1.0, 0.245], ["N", 0.6667, 0.1667, 0.245], ["N", 0.8333, 0.5, 0.245], ["N", 0.0, 0.8333, 0.245], ["N", 1.0, 0.3333, 0.245], ["H", 0.3333, 1.0, 0.2677], ["H", 0.1667, 0.1667, 0.2677], ["H", 0.3333, 0.5, 0.2677], ["H", 0.5, 0.8333, 0.2677], ["H", 0.6667, 0.6667, 0.2677], ["H", 0.6667, 0.1667, 0.2677], ["H", 0.8333, 0.5, 0.2677], ["H", 0.0, 0.8333, 0.2677], ["H", 1.0, 0.3333, 0.2677], ["Ta", 0.8763, 0.7648, 0.751], ["O", 0.6903, 0.81, 0.664], ["O", 0.3002, 0.8755, 0.9065], ["O", 0.1648, 0.8286, 0.6667], ["O", 0.6352, 0.2894, 0.7321], ["Ta", 0.9922, 0.3381, 0.6886], ["Tm", 0.828, 0.5863, 0.8148], ["O", 0.6366, 0.3255, 0.9611], ["O", 0.8501, 0.2526, 0.9026], ["O", 0.8768, 0.7932, 0.7926], ["O", 0.789, 0.6353, 0.8569], ["O", 0.4053, 0.0057, 0.7835], ["Tm", 0.0919, 0.0594, 0.8894], ["O", 0.7437, 0.5636, 0.9226], ["O", 0.1908, 0.6902, 0.7289], ["O", 0.5705, 0.1591, 0.8344], ["Tm", 0.4134, 0.8396, 0.6952], ["O", 0.8401, 0.2563, 0.7697], ["O", 0.3472, 0.3773, 0.8227], ["O", 0.6202, 0.9505, 0.8383], ["O", 0.8926, 0.2291, 0.8294], ["O", 0.0657, 0.7622, 0.8188], ["O", 0.3285, 0.1516, 0.6662], ["O", 0.4394, 0.4637, 0.9034], ["O", 0.64, 0.9448, 0.7124], ["Tm", 0.3346, 0.4962, 0.6834], ["O", 0.7061, 0.3397, 0.7952], ["O", 0.3062, 0.1096, 0.9052], ["O", 0.9664, 0.5576, 0.8974], ["O", 0.1381, 0.3364, 0.664], ["O", 0.999, 0.0037, 0.6651], ["Ta", 0.304, 0.981, 0.9393], ["Tm", 0.4743, 0.091, 0.8791], ["Tm", 0.1547, 0.0019, 0.6919], ["O", 0.5748, 0.9809, 0.8948], ["Ta", 0.5994, 0.797, 0.7398], ["O", 0.5757, 0.7412, 0.7825], ["Tm", 0.7532, 0.0179, 0.9249], ["O", 0.0014, 0.8441, 0.9042], ["O", 0.13, 0.2565, 0.8664], ["Ta", 0.8738, 0.6631, 0.8938], ["O", 0.6901, 0.6638, 0.7329], ["Ta", 0.2821, 0.8824, 0.7552], ["O", 0.5113, 0.5036, 0.9614], ["O", 0.1673, 0.4406, 0.7171], ["Ta", 0.4715, 0.555, 0.8037], ["O", 0.4631, 0.9984, 0.958], ["O", 0.8261, 0.179, 0.9591], ["Ta", 0.0727, 0.9445, 0.8137], ["Ta", 0.2547, 0.2954, 0.744], ["Ta", 0.7971, 0.3851, 0.7524], ["O", 0.2581, 0.0758, 0.8246], ["Tm", 0.0334, 0.2972, 0.935], ["O", 0.9961, 0.9553, 0.8482], ["Tm", 0.9799, 0.3801, 0.869], ["O", 0.9259, 0.4381, 0.7183], ["O", 0.313, 0.7759, 0.84], ["O", 0.8526, 0.1893, 0.6628], ["O", 0.2635, 0.7117, 0.7842], ["O", 0.4828, 0.6549, 0.8387], ["Ta", 0.5485, 0.8258, 0.8717], ["O", 0.3908, 0.6862, 0.8938], ["Tm", 0.5139, 0.1916, 0.6907], ["Tm", 0.5123, 0.6506, 0.9321], ["Tm", 0.1173, 0.2656, 0.82], ["O", 0.3395, 0.6605, 0.956], ["Tm", 0.7877, 0.3776, 0.9282], ["O", 0.0006, 0.4857, 0.6627], ["O", 0.321, 0.1477, 0.9605], ["O", 0.034, 0.0768, 0.7931], ["O", 0.6871, 0.0248, 0.7848], ["O", 0.8441, 0.5784, 0.7602], ["Tm", 0.0131, 0.6508, 0.6905], ["O", 0.603, 0.5029, 0.8015], ["O", 0.1465, 0.4613, 0.9014], ["O", 0.5071, 0.0152, 0.6663], ["O", 0.033, 0.513, 0.78], ["O", 0.3341, 0.9813, 0.7185], ["O", 0.4969, 0.498, 0.6599], ["O", 0.6562, 0.3441, 0.6645], ["O", 0.3536, 0.2492, 0.7689], ["Tm", 0.9133, 0.1151, 0.7605], ["O", 0.1268, 0.125, 0.7277], ["Tm", 0.3115, 0.4736, 0.8721], ["O", 0.3428, 0.5211, 0.7688], ["Tm", 0.4811, 0.8625, 0.802], ["O", 0.4481, 0.8363, 0.7481], ["O", 0.6776, 0.8119, 0.8947], ["Tm", 0.6698, 0.6262, 0.6848], ["O", 0.959, 0.5187, 0.8377], ["O", 0.0051, 0.485, 0.9551], ["O", 0.8494, 0.6501, 0.6641], ["O", 0.9247, 0.1874, 0.7156], ["O", 0.3844, 0.3752, 0.714], ["Ta", 0.1477, 0.6417, 0.8216], ["Tm", 0.824, 0.005, 0.6862], ["O", 0.1922, 0.3219, 0.9616], ["Tm", 0.4745, 0.331, 0.9316], ["O", 0.9828, 0.8022, 0.7157], ["Ta", 0.177, 0.5363, 0.7558], ["O", 0.1105, 0.3226, 0.7679], ["O", 0.1728, 0.4853, 0.8334], ["O", 0.9674, 0.088, 0.9195], ["O", 0.6673, 0.843, 0.9568], ["O", 0.8197, 0.9098, 0.7413], ["O", 0.1175, 0.881, 0.7657], ["Ta", 0.7258, 0.1755, 0.81], ["O", 0.5938, 0.2703, 0.9021], ["Tm", 0.1913, 0.6521, 0.9238], ["Tm", 0.4553, 0.237, 0.8065], ["O", 0.4826, 0.6723, 0.7106], ["O", 0.3288, 0.6734, 0.6639], ["O", 0.1601, 0.8232, 0.9593]]}, "structure_after_r2scan": {"lattice_angstrom": [[9.567, 5.524, 0.0], [-9.567, 5.524, 0.0], [0.0, 0.0, 45.013]], "sites_fractional": [["Ga", 0.0007, 0.5001, 0.6209], ["Ga", 0.1696, 0.8357, 0.6249], ["Ga", 0.0001, 0.0006, 0.6237], ["Ga", 0.162, 0.3313, 0.622], ["Ga", 0.3336, 0.6711, 0.6229], ["Ga", 0.3346, 0.1676, 0.6245], ["Ga", 0.5019, 0.4984, 0.6203], ["Ga", 0.6686, 0.8289, 0.6236], ["Ga", 0.5027, 0.0046, 0.6249], ["Ga", 0.6684, 0.3372, 0.6243], ["Ga", 0.8388, 0.6655, 0.6226], ["Ga", 0.8334, 0.1705, 0.6212], ["N", 0.1669, 0.6694, 0.6088], ["N", 0.3345, 0.0005, 0.6097], ["N", 0.1675, 0.1677, 0.6095], ["N", 0.3313, 0.5004, 0.6094], ["N", 0.5043, 0.8367, 0.61], ["N", 0.499, 0.3306, 0.6084], ["N", 0.6713, 0.6661, 0.6082], ["N", 0.833, 0.001, 0.6095], ["N", 0.6668, 0.169, 0.6091], ["N", 0.8347, 0.4989, 0.608], ["N", 0.0033, 0.8358, 0.6095], ["N", 0.0002, 0.3341, 0.6074], ["Ga", 0.1668, 0.6679, 0.5656], ["Ga", 0.3334, 0.9999, 0.5664], ["Ga", 0.1673, 0.1666, 0.566], ["Ga", 0.3327, 0.5002, 0.5657], ["Ga", 0.5011, 0.8347, 0.5663], ["Ga", 0.4997, 0.332, 0.5656], ["Ga", 0.668, 0.6671, 0.5653], ["Ga", 0.8333, 0.9998, 0.5659], ["Ga", 0.6659, 0.167, 0.5659], ["Ga", 0.8327, 0.4994, 0.5653], ["Ga", 0.0009, 0.8337, 0.5661], ["Ga", 0.0001, 0.3335, 0.5647], ["N", 0.0, 0.5, 0.5514], ["N", 0.1667, 0.8333, 0.5514], ["N", 0.0, 0.0, 0.5514], ["N", 0.1667, 0.3333, 0.5514], ["N", 0.3333, 0.6667, 0.5514], ["N", 0.3333, 0.1667, 0.5514], ["N", 0.5, 0.5, 0.5514], ["N", 0.6667, 0.8333, 0.5514], ["N", 0.5, 0.0, 0.5514], ["N", 0.6667, 0.3333, 0.5514], ["N", 0.8333, 0.6667, 0.5514], ["N", 0.8333, 0.1667, 0.5514], ["Ga", 0.0, 0.5, 0.5079], ["Ga", 0.1667, 0.8333, 0.5079], ["Ga", 0.0, 0.0, 0.5079], ["Ga", 0.1667, 0.3333, 0.5079], ["Ga", 0.3333, 0.6667, 0.5079], ["Ga", 0.3333, 0.1667, 0.5079], ["Ga", 0.5, 0.5, 0.5079], ["Ga", 0.6667, 0.8333, 0.5079], ["Ga", 0.5, 0.0, 0.5079], ["Ga", 0.6667, 0.3333, 0.5079], ["Ga", 0.8333, 0.6667, 0.5079], ["Ga", 0.8333, 0.1667, 0.5079], ["N", 0.1667, 0.6667, 0.4937], ["N", 0.3333, 1.0, 0.4937], ["N", 0.1667, 0.1667, 0.4937], ["N", 0.3333, 0.5, 0.4937], ["N", 0.5, 0.8333, 0.4937], ["N", 0.5, 0.3333, 0.4937], ["N", 0.6667, 0.6667, 0.4937], ["N", 0.8333, 1.0, 0.4937], ["N", 0.6667, 0.1667, 0.4937], ["N", 0.8333, 0.5, 0.4937], ["N", 0.0, 0.8333, 0.4937], ["N", 1.0, 0.3333, 0.4937], ["Ga", 0.1667, 0.6667, 0.4502], ["Ga", 0.3333, 1.0, 0.4502], ["Ga", 0.1667, 0.1667, 0.4502], ["Ga", 0.3333, 0.5, 0.4502], ["Ga", 0.5, 0.8333, 0.4502], ["Ga", 0.5, 0.3333, 0.4502], ["Ga", 0.6667, 0.6667, 0.4502], ["Ga", 0.8333, 1.0, 0.4502], ["Ga", 0.6667, 0.1667, 0.4502], ["Ga", 0.8333, 0.5, 0.4502], ["Ga", 0.0, 0.8333, 0.4502], ["Ga", 1.0, 0.3333, 0.4502], ["N", 0.0, 0.5, 0.436], ["N", 0.1667, 0.8333, 0.436], ["N", 0.0, 0.0, 0.436], ["N", 0.1667, 0.3333, 0.436], ["N", 0.3333, 0.6667, 0.436], ["N", 0.3333, 0.1667, 0.436], ["N", 0.5, 0.5, 0.436], ["N", 0.6667, 0.8333, 0.436], ["N", 0.5, 0.0, 0.436], ["N", 0.6667, 0.3333, 0.436], ["N", 0.8333, 0.6667, 0.436], ["N", 0.8333, 0.1667, 0.436], ["Ga", 0.0, 0.5, 0.3925], ["Ga", 0.1667, 0.8333, 0.3925], ["Ga", 0.0, 0.0, 0.3925], ["Ga", 0.1667, 0.3333, 0.3925], ["Ga", 0.3333, 0.6667, 0.3925], ["Ga", 0.3333, 0.1667, 0.3925], ["Ga", 0.5, 0.5, 0.3925], ["Ga", 0.6667, 0.8333, 0.3925], ["Ga", 0.5, 0.0, 0.3925], ["Ga", 0.6667, 0.3333, 0.3925], ["Ga", 0.8333, 0.6667, 0.3925], ["Ga", 0.8333, 0.1667, 0.3925], ["N", 0.1667, 0.6667, 0.3783], ["N", 0.3333, 1.0, 0.3783], ["N", 0.1667, 0.1667, 0.3783], ["N", 0.3333, 0.5, 0.3783], ["N", 0.5, 0.8333, 0.3783], ["N", 0.5, 0.3333, 0.3783], ["N", 0.6667, 0.6667, 0.3783], ["N", 0.8333, 1.0, 0.3783], ["N", 0.6667, 0.1667, 0.3783], ["N", 0.8333, 0.5, 0.3783], ["N", 0.0, 0.8333, 0.3783], ["N", 1.0, 0.3333, 0.3783], ["H", 0.3333, 1.0, 0.3556], ["H", 0.1667, 0.1667, 0.3556], ["H", 0.3333, 0.5, 0.3556], ["H", 0.5, 0.8333, 0.3556], ["H", 0.6667, 0.6667, 0.3556], ["H", 0.6667, 0.1667, 0.3556], ["H", 0.8333, 0.5, 0.3556], ["H", 0.0, 0.8333, 0.3556], ["H", 1.0, 0.3333, 0.3556], ["Ga", 0.0034, 0.4962, 0.9961], ["Ga", 0.1666, 0.8286, 0.0009], ["Ga", 0.9996, 0.0025, 0.0067], ["Ga", 0.1726, 0.3352, 0.0004], ["Ga", 0.3347, 0.6643, 0.9972], ["Ga", 0.3321, 0.1653, 0.0012], ["Ga", 0.4967, 0.4963, 0.0009], ["Ga", 0.6653, 0.8354, 0.9976], ["Ga", 0.4973, 1.0, 0.9989], ["Ga", 0.6593, 0.329, 1.0], ["Ga", 0.8279, 0.6618, 0.0058], ["Ga", 0.8324, 0.17, 0.9993], ["N", 0.1658, 0.6624, 0.0131], ["N", 0.3299, 0.9963, 0.015], ["N", 0.1666, 0.1643, 0.0159], ["N", 0.3353, 0.5034, 0.0152], ["N", 0.4992, 0.8338, 0.0131], ["N", 0.4963, 0.3309, 0.0158], ["N", 0.6664, 0.6696, 0.0144], ["N", 0.8317, 0.0004, 0.0139], ["N", 0.6638, 0.1642, 0.0143], ["N", 0.8352, 0.498, 0.0129], ["N", 0.998, 0.8315, 0.0135], ["N", 0.0014, 0.3334, 0.014], ["Ga", 0.167, 0.6646, 0.0566], ["Ga", 0.334, 0.0, 0.0577], ["Ga", 0.1686, 0.1686, 0.0588], ["Ga", 0.3335, 0.5012, 0.0576], ["Ga", 0.4989, 0.8331, 0.0565], ["Ga", 0.4997, 0.3332, 0.0581], ["Ga", 0.6648, 0.6673, 0.058], ["Ga", 0.8309, 0.0002, 0.0578], ["Ga", 0.6656, 0.1656, 0.0572], ["Ga", 0.8342, 0.4976, 0.0574], ["Ga", 0.0011, 0.833, 0.0588], ["Ga", 0.0004, 0.3338, 0.0569], ["N", 0.0, 0.5, 0.0719], ["N", 0.1667, 0.8333, 0.0719], ["N", 0.0, 0.0, 0.0719], ["N", 0.1667, 0.3333, 0.0719], ["N", 0.3333, 0.6667, 0.0719], ["N", 0.3333, 0.1667, 0.0719], ["N", 0.5, 0.5, 0.0719], ["N", 0.6667, 0.8333, 0.0719], ["N", 0.5, 0.0, 0.0719], ["N", 0.6667, 0.3333, 0.0719], ["N", 0.8333, 0.6667, 0.0719], ["N", 0.8333, 0.1667, 0.0719], ["Ga", 0.0, 0.5, 0.1154], ["Ga", 0.1667, 0.8333, 0.1154], ["Ga", 0.0, 0.0, 0.1154], ["Ga", 0.1667, 0.3333, 0.1154], ["Ga", 0.3333, 0.6667, 0.1154], ["Ga", 0.3333, 0.1667, 0.1154], ["Ga", 0.5, 0.5, 0.1154], ["Ga", 0.6667, 0.8333, 0.1154], ["Ga", 0.5, 0.0, 0.1154], ["Ga", 0.6667, 0.3333, 0.1154], ["Ga", 0.8333, 0.6667, 0.1154], ["Ga", 0.8333, 0.1667, 0.1154], ["N", 0.1667, 0.6667, 0.1296], ["N", 0.3333, 1.0, 0.1296], ["N", 0.1667, 0.1667, 0.1296], ["N", 0.3333, 0.5, 0.1296], ["N", 0.5, 0.8333, 0.1296], ["N", 0.5, 0.3333, 0.1296], ["N", 0.6667, 0.6667, 0.1296], ["N", 0.8333, 1.0, 0.1296], ["N", 0.6667, 0.1667, 0.1296], ["N", 0.8333, 0.5, 0.1296], ["N", 0.0, 0.8333, 0.1296], ["N", 1.0, 0.3333, 0.1296], ["Ga", 0.1667, 0.6667, 0.1731], ["Ga", 0.3333, 1.0, 0.1731], ["Ga", 0.1667, 0.1667, 0.1731], ["Ga", 0.3333, 0.5, 0.1731], ["Ga", 0.5, 0.8333, 0.1731], ["Ga", 0.5, 0.3333, 0.1731], ["Ga", 0.6667, 0.6667, 0.1731], ["Ga", 0.8333, 1.0, 0.1731], ["Ga", 0.6667, 0.1667, 0.1731], ["Ga", 0.8333, 0.5, 0.1731], ["Ga", 0.0, 0.8333, 0.1731], ["Ga", 1.0, 0.3333, 0.1731], ["N", 0.0, 0.5, 0.1873], ["N", 0.1667, 0.8333, 0.1873], ["N", 0.0, 0.0, 0.1873], ["N", 0.1667, 0.3333, 0.1873], ["N", 0.3333, 0.6667, 0.1873], ["N", 0.3333, 0.1667, 0.1873], ["N", 0.5, 0.5, 0.1873], ["N", 0.6667, 0.8333, 0.1873], ["N", 0.5, 0.0, 0.1873], ["N", 0.6667, 0.3333, 0.1873], ["N", 0.8333, 0.6667, 0.1873], ["N", 0.8333, 0.1667, 0.1873], ["Ga", 0.0, 0.5, 0.2308], ["Ga", 0.1667, 0.8333, 0.2308], ["Ga", 0.0, 0.0, 0.2308], ["Ga", 0.1667, 0.3333, 0.2308], ["Ga", 0.3333, 0.6667, 0.2308], ["Ga", 0.3333, 0.1667, 0.2308], ["Ga", 0.5, 0.5, 0.2308], ["Ga", 0.6667, 0.8333, 0.2308], ["Ga", 0.5, 0.0, 0.2308], ["Ga", 0.6667, 0.3333, 0.2308], ["Ga", 0.8333, 0.6667, 0.2308], ["Ga", 0.8333, 0.1667, 0.2308], ["N", 0.1667, 0.6667, 0.245], ["N", 0.3333, 1.0, 0.245], ["N", 0.1667, 0.1667, 0.245], ["N", 0.3333, 0.5, 0.245], ["N", 0.5, 0.8333, 0.245], ["N", 0.5, 0.3333, 0.245], ["N", 0.6667, 0.6667, 0.245], ["N", 0.8333, 1.0, 0.245], ["N", 0.6667, 0.1667, 0.245], ["N", 0.8333, 0.5, 0.245], ["N", 0.0, 0.8333, 0.245], ["N", 1.0, 0.3333, 0.245], ["H", 0.3333, 1.0, 0.2677], ["H", 0.1667, 0.1667, 0.2677], ["H", 0.3333, 0.5, 0.2677], ["H", 0.5, 0.8333, 0.2677], ["H", 0.6667, 0.6667, 0.2677], ["H", 0.6667, 0.1667, 0.2677], ["H", 0.8333, 0.5, 0.2677], ["H", 0.0, 0.8333, 0.2677], ["H", 1.0, 0.3333, 0.2677], ["Ta", 0.8796, 0.7782, 0.7505], ["O", 0.6934, 0.815, 0.6642], ["O", 0.3054, 0.8764, 0.9067], ["O", 0.1678, 0.8321, 0.6665], ["O", 0.6352, 0.3048, 0.7312], ["Ta", 0.9929, 0.3419, 0.6882], ["Tm", 0.8285, 0.5932, 0.8142], ["O", 0.6392, 0.3238, 0.9608], ["O", 0.8548, 0.2532, 0.9025], ["O", 0.8742, 0.8002, 0.7924], ["O", 0.7886, 0.6346, 0.8571], ["O", 0.3945, 0.0159, 0.7834], ["Tm", 0.0961, 0.0612, 0.8882], ["O", 0.7471, 0.5633, 0.9229], ["O", 0.1925, 0.6976, 0.728], ["O", 0.5699, 0.157, 0.8326], ["Tm", 0.41, 0.8435, 0.695], ["O", 0.8365, 0.2663, 0.768], ["O", 0.3526, 0.3815, 0.8226], ["O", 0.6164, 0.9379, 0.8392], ["O", 0.8977, 0.2393, 0.828], ["O", 0.0644, 0.7682, 0.8178], ["O", 0.3278, 0.1573, 0.6656], ["O", 0.4401, 0.4627, 0.9039], ["O", 0.636, 0.946, 0.7115], ["Tm", 0.3374, 0.5014, 0.6835], ["O", 0.7107, 0.3572, 0.7948], ["O", 0.3101, 0.1096, 0.9052], ["O", 0.9682, 0.56, 0.897], ["O", 0.1402, 0.3408, 0.664], ["O", 0.0001, 0.0084, 0.6645], ["Ta", 0.3047, 0.9802, 0.9394], ["Tm", 0.4765, 0.0849, 0.879], ["Tm", 0.1547, 0.0052, 0.6915], ["O", 0.5792, 0.9784, 0.8954], ["Ta", 0.5951, 0.8031, 0.7403], ["O", 0.5663, 0.7516, 0.7835], ["Tm", 0.7577, 0.0182, 0.9247], ["O", 0.008, 0.8458, 0.9041], ["O", 0.1304, 0.2588, 0.8657], ["Ta", 0.8753, 0.6657, 0.8938], ["O", 0.6861, 0.6745, 0.7339], ["Ta", 0.2797, 0.8889, 0.7545], ["O", 0.5143, 0.5018, 0.9617], ["O", 0.1663, 0.4435, 0.7169], ["Ta", 0.473, 0.5652, 0.8043], ["O", 0.4635, 0.9971, 0.9583], ["O", 0.8333, 0.1785, 0.9592], ["Ta", 0.0642, 0.947, 0.814], ["Ta", 0.2483, 0.2965, 0.7433], ["Ta", 0.7975, 0.3987, 0.7512], ["O", 0.2489, 0.0835, 0.826], ["Tm", 0.0388, 0.2982, 0.9345], ["O", 0.9847, 0.952, 0.8483], ["Tm", 0.9825, 0.3834, 0.8683], ["O", 0.9268, 0.4456, 0.7175], ["O", 0.3088, 0.7818, 0.8397], ["O", 0.8554, 0.1905, 0.6627], ["O", 0.2624, 0.7204, 0.7838], ["O", 0.4855, 0.6518, 0.8412], ["Ta", 0.5535, 0.8206, 0.8725], ["O", 0.3923, 0.6852, 0.8949], ["Tm", 0.5122, 0.1967, 0.6902], ["Tm", 0.5145, 0.65, 0.9327], ["Tm", 0.1244, 0.2719, 0.8191], ["O", 0.34, 0.6598, 0.9565], ["Tm", 0.7906, 0.3788, 0.9276], ["O", 0.0021, 0.4896, 0.6623], ["O", 0.3227, 0.1465, 0.9608], ["O", 0.0304, 0.0803, 0.7928], ["O", 0.6872, 0.0382, 0.7858], ["O", 0.8458, 0.591, 0.7586], ["Tm", 0.0148, 0.6551, 0.6905], ["O", 0.6061, 0.5178, 0.8002], ["O", 0.1486, 0.4628, 0.9009], ["O", 0.5042, 0.0191, 0.6658], ["O", 0.0322, 0.5204, 0.7789], ["O", 0.3316, 0.9889, 0.7179], ["O", 0.5048, 0.5067, 0.6606], ["O", 0.6607, 0.343, 0.6641], ["O", 0.342, 0.2474, 0.7692], ["Tm", 0.9086, 0.1226, 0.761], ["O", 0.1216, 0.1265, 0.7268], ["Tm", 0.3154, 0.4747, 0.8719], ["O", 0.339, 0.5268, 0.7696], ["Tm", 0.4786, 0.8803, 0.8026], ["O", 0.449, 0.8537, 0.7484], ["O", 0.683, 0.8089, 0.8962], ["Tm", 0.6785, 0.6352, 0.6856], ["O", 0.9589, 0.523, 0.837], ["O", 0.0081, 0.4849, 0.9551], ["O", 0.8504, 0.6498, 0.6633], ["O", 0.921, 0.194, 0.716], ["O", 0.383, 0.3779, 0.7144], ["Ta", 0.1467, 0.646, 0.8209], ["Tm", 0.8275, 0.0081, 0.6877], ["O", 0.1954, 0.3218, 0.962], ["Tm", 0.4754, 0.328, 0.9312], ["O", 0.9711, 0.806, 0.713], ["Ta", 0.178, 0.5427, 0.7554], ["O", 0.1075, 0.3262, 0.7675], ["O", 0.1762, 0.4916, 0.8326], ["O", 0.9734, 0.0884, 0.9193], ["O", 0.6698, 0.8436, 0.9574], ["O", 0.8187, 0.9195, 0.7409], ["O", 0.1076, 0.8795, 0.763], ["Ta", 0.7337, 0.1968, 0.8085], ["O", 0.5957, 0.2667, 0.9017], ["Tm", 0.1955, 0.6531, 0.9231], ["Tm", 0.445, 0.2366, 0.8063], ["O", 0.471, 0.6757, 0.7125], ["O", 0.3322, 0.6773, 0.6634], ["O", 0.1599, 0.8245, 0.9594]]}, "definitions": "The barrier for holes is the channel's valence edge less the insulator's, and that for electrons is the insulator's conduction edge less the channel's. By our own rule, the glass's valence edge passes over one filled level for every 20 anions, which in oxides usually puts it 0.2 to 0.7 eV under the highest, and with nitrogen can put it further. Its conduction edge passes over up to as many empty levels that are spread over fewer than ten atoms.", "run_times": ["r²SCAN and HSE06 on the channel's crystal in our DFT code (4 atoms): 11 s on 16 vCPUs (Intel Xeon).", "melt, quench and vibrations of the glass with PET-MAD, 6 runs (99 atoms): 1,842 to 2,835 s each on 4 vCPUs (AMD EPYC).", "r²SCAN relaxation of the glass in our DFT code, 6 runs (99 atoms): 150 to 745 s each on 16 vCPUs (AMD EPYC, Intel Xeon).", "levels of the glass in our DFT code, once with HSE06 and twice with dielectric-dependent PBE0, 6 runs (99 atoms): 195 to 895 s each on 16 vCPUs (AMD EPYC, Intel Xeon).", "melt and quench of the insulator on the channel with PET-MAD, 10 runs (281 atoms): 916 to 1,679 s each on 16 vCPUs (AMD EPYC, Intel Xeon).", "r²SCAN relaxation of the stack in our DFT code, 10 runs (371 atoms): 413 to 1,656 s each on 16 vCPUs (Intel Xeon)."]}